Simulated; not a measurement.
{"series": "Ions by the loss of C2Me2 from MCp(C2Me2), in the gas", "what_changes": "the central atom, M", "about": "These values are gathered from the members' own records, and the series may have further members that aren't given here. A pair of members is compared in the methods that have both. The methods disagree on it if two put it in opposite orders, each by more than any stated margin, and it's otherwise too close to tell if one is within that margin. Signs are counted likewise. A percentage is null where the mean size is within the margin. Agreement between methods doesn't show that they're right.", "quantities": [{"quantity": "the threshold at 0 K of dissociative ionisation, in eV", "methods_and_checks": ["A threshold is the least energy that an electron has to bring for the parts at rest, with no barrier or resonance calculated, and a negative one means that the step gives out energy. Single points in PySCF, in a triple-zeta basis with diffuse functions (quadruple zeta for CCSD(T)), on ωB97X-D3(BJ) structures, with a shared spin–orbit shift and, unless the value is vertical, zero-point energy. A member may never have been made. Each ion has the lowest form that any start reached. Other isomers weren't searched for, and may lie lower. The check that follows covers only the members that are marked as within it. On 16 measured thresholds of dissociative ionisation (of halomethanes, three hydrides and three carbonyls), ωB97M-V is off by a mean of 0.25 eV (2.1%), which passes the limit of 3% that was set beforehand, as do its trends."], "members": [{"member": "e⁻ + CoCp(C2Me2) → CoCp⁺ + MeC≡CMe + 2 e⁻", "note": "The methods disagree on the spin of CoCp(C2Me2): the singlet is lower in r²SCAN-D4 and B2GP-PLYP-D3(BJ), by up to 0.30 eV. The relaxed CoCp(C2Me2) is taken as the triplet in every method. In the reference determinant of B2GP-PLYP-D3(BJ), CoCp(C2Me2) is a mixture of spins (⟨S²⟩ is 2.43, against 2.00 for a pure triplet), which makes B2GP-PLYP-D3(BJ) less sure.", "ωB97M-V": 8.64, "PBE0-D3(BJ)": 8.74, "r²SCAN-D4": 9.19, "B2GP-PLYP-D3(BJ)": 8.66}, {"member": "e⁻ + RhCp(C2Me2) → RhCp⁺ + MeC≡CMe + 2 e⁻", "ωB97M-V": 8.86, "PBE0-D3(BJ)": 9.13, "r²SCAN-D4": 9.37, "B2GP-PLYP-D3(BJ)": 9.4}, {"member": "e⁻ + IrCp(C2Me2) → IrCp⁺ + MeC≡CMe + 2 e⁻", "ωB97M-V": 10.62, "PBE0-D3(BJ)": 10.9, "r²SCAN-D4": 11.07, "B2GP-PLYP-D3(BJ)": 10.98}, {"member": "e⁻ + CuCp(C2Me2) → CuCp⁺ + MeC≡CMe + 2 e⁻", "ωB97M-V": 9.08, "PBE0-D3(BJ)": 9.19, "r²SCAN-D4": 9.48, "B2GP-PLYP-D3(BJ)": 9.42}], "agreement": {"margin": 0.05, "all methods": {"on_each_member's_sign": {"agree": 4, "disagree": 0}, "on_each_pair's_order": {"agree": 5, "disagree": 0, "too_close_to_tell": 1}}, "PBE0-D3(BJ) against ωB97M-V": {"on_each_member's_sign": {"agree": 4, "disagree": 0}, "on_each_pair's_order": {"agree": 6, "disagree": 0}, "mean_difference": 0.19, "mean_absolute_difference_as_percent_of_the_mean_size": 2.0, "mean_absolute_difference_in_changes_between_members_as_percent_of_their_mean_size": 11.4}, "r²SCAN-D4 against ωB97M-V": {"on_each_member's_sign": {"agree": 4, "disagree": 0}, "on_each_pair's_order": {"agree": 6, "disagree": 0}, "mean_difference": 0.478, "mean_absolute_difference_as_percent_of_the_mean_size": 5.1, "mean_absolute_difference_in_changes_between_members_as_percent_of_their_mean_size": 8.3}, "B2GP-PLYP-D3(BJ) against ωB97M-V": {"on_each_member's_sign": {"agree": 4, "disagree": 0}, "on_each_pair's_order": {"agree": 5, "disagree": 0, "too_close_to_tell": 1}, "mean_difference": 0.315, "mean_absolute_difference_as_percent_of_the_mean_size": 3.4, "mean_absolute_difference_in_changes_between_members_as_percent_of_their_mean_size": 25.6}}}, {"quantity": "the threshold at 0 K of dissociative attachment, with the electron on what remains, in eV", "methods_and_checks": ["A threshold is the least energy that an electron has to bring for the parts at rest, with no barrier or resonance calculated, and a negative one means that the step gives out energy. Single points in PySCF, in a triple-zeta basis with diffuse functions (quadruple zeta for CCSD(T)), on ωB97X-D3(BJ) structures, with a shared spin–orbit shift and, unless the value is vertical, zero-point energy. A member may never have been made. Each ion has the lowest form that any start reached. Other isomers weren't searched for, and may lie lower. Thresholds of attachment aren't checked against measurements."], "members": [{"member": "e⁻ + CoCp(C2Me2) → CoCp⁻ + MeC≡CMe", "note": "The methods disagree on the spin of CoCp(C2Me2): the singlet is lower in r²SCAN-D4 and B2GP-PLYP-D3(BJ), by up to 0.30 eV. The relaxed CoCp(C2Me2) is taken as the triplet in every method. In the reference determinant of B2GP-PLYP-D3(BJ), CoCp(C2Me2) is a mixture of spins (⟨S²⟩ is 2.43, against 2.00 for a pure triplet), which makes B2GP-PLYP-D3(BJ) less sure. Its own record has more doubts.", "ωB97M-V": 1.25, "PBE0-D3(BJ)": 1.29, "r²SCAN-D4": 1.47, "B2GP-PLYP-D3(BJ)": 0.82}, {"member": "e⁻ + RhCp(C2Me2) → RhCp⁻ + MeC≡CMe", "ωB97M-V": 1.79, "PBE0-D3(BJ)": 1.96, "r²SCAN-D4": 2.11, "B2GP-PLYP-D3(BJ)": 2.35}, {"member": "e⁻ + IrCp(C2Me2) → IrCp⁻ + MeC≡CMe", "ωB97M-V": 3.14, "PBE0-D3(BJ)": 3.35, "r²SCAN-D4": 3.27, "B2GP-PLYP-D3(BJ)": 3.49}, {"member": "e⁻ + CuCp(C2Me2) → CuCp⁻ + MeC≡CMe", "note": "CuCp⁻ keeps 1 imaginary mode, of up to 67i cm⁻¹, which pushing the atoms that way didn't remove.", "ωB97M-V": 0.85, "PBE0-D3(BJ)": 0.88, "r²SCAN-D4": 1.07, "B2GP-PLYP-D3(BJ)": 1.03}], "agreement": {"margin": 0.05, "all methods": {"on_each_member's_sign": {"agree": 4, "disagree": 0}, "on_each_pair's_order": {"agree": 5, "disagree": 1}}, "PBE0-D3(BJ) against ωB97M-V": {"on_each_member's_sign": {"agree": 4, "disagree": 0}, "on_each_pair's_order": {"agree": 6, "disagree": 0}, "mean_difference": 0.112, "mean_absolute_difference_as_percent_of_the_mean_size": 6.4, "mean_absolute_difference_in_changes_between_members_as_percent_of_their_mean_size": 9.0}, "r²SCAN-D4 against ωB97M-V": {"on_each_member's_sign": {"agree": 4, "disagree": 0}, "on_each_pair's_order": {"agree": 6, "disagree": 0}, "mean_difference": 0.222, "mean_absolute_difference_as_percent_of_the_mean_size": 12.7, "mean_absolute_difference_in_changes_between_members_as_percent_of_their_mean_size": 7.7}, "B2GP-PLYP-D3(BJ) against ωB97M-V": {"on_each_member's_sign": {"agree": 4, "disagree": 0}, "on_each_pair's_order": {"agree": 5, "disagree": 1}, "mean_difference": 0.165, "mean_absolute_difference_as_percent_of_the_mean_size": 21.6, "mean_absolute_difference_in_changes_between_members_as_percent_of_their_mean_size": 42.4}}}]}